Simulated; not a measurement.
{"formula": "Mg2CdZnS4", "space_group": "I-42m", "property": "point defect", "of": {"defect": "Mg on Zn's site"}, "method": {"name": "HSE06 supercell at one k-point, with the atoms held where r²SCAN left them after a search in PBEsol, and corrected for its size", "program": "VASP 6.6.1, with our DFT code for the band gap and the permittivities, and pydefect 0.10.1 for the correction", "known_error": "This sort of defect wasn't checked systematically, but donors' levels deeper than 0.1 eV were 0.3 eV from measured ones on average, and anion vacancies' 0.5 eV."}, "notes": ["Charges from +2 to −2 were calculated, in a supercell of 48 atoms whose images lie 10.6 Å apart. There, at one mean-value k-point, away from Γ, VASP relaxed 16 defect structures with PBEsol, and then, with r²SCAN, the best at each charge that the defect held. A relaxation stops, often at its first step in the second functional, once it is predicted to gain under 4 meV more in the first or 8 meV in the second, and that gain is counted. One that runs out of steps may have up to 50 meV left. The size correction (after Kumagai and Oba) uses a static permittivity of 7.4 to 7.5 by axis.", "An electron that might trap itself beside it wasn't sought. Only the nearest neighbours are listed, so longer bonds may be left out.", "The remaining notes are on the crystal's structure and ground state.", "The gap in r²SCAN is typically 20 to 30% too narrow, by our tests."], "caution": "Some of these results are doubtful; see the notes after them.", "structure": {"cell": {"a": 5.669, "c": 11.184}, "sites": [["Mg", "4d", 0, 0.5, 0.25], ["Cd", "2a", 0, 0, 0], ["Zn", "2b", 0, 0, 0.5], ["S", "8i", 0.2348, 0.2348, 0.3748]], "relaxed_in": "r²SCAN", "starting_structure": "a calculated one from the Alexandria database"}, "values": {"host_band_gap_eV": 3.46, "stable_charges": [0], "transition_levels": []}, "ground_state": {"method": "r²SCAN", "program": "our DFT code", "energy_above_hull_meV_per_atom": 22, "magnetic_order": "none"}, "notes_on_the_results": {"notes": ["VASP then ran HSE06 on two of the defect's structures and on the perfect cell, with the atoms held. Those are the states that were stable in r²SCAN or might become so, and the hybrid hasn't tested any other charge. The valence-band top is the perfect cell's highest level, moved by r²SCAN's step from its k-point to the true top, and the gap of 3.5 eV is HSE06's by our DFT code.", "The defect is neutral at every Fermi level, with no level found in the gap. No positive state was found to be stable in the gap (though the crossing (+2/0) lies only 0.03 eV inside the valence band). No negative state was found to be stable in the gap.", "Counting from the valence-band top, the study from r²SCAN's energies, in the same gap, has no level in the gap.", "At a charge of 0, it has 4 S at 2.44 Å, where Zn had 4 S at 2.35 Å.", "HSE06 often makes so wide a gap too narrow, by a few tenths of an eV or, in the widest, by over 2 eV, so levels may lie further from one edge or both than is given, and one just inside the true gap may be missed."]}, "run_times": {"this_property": ["Our DFT code, r²SCAN single point (8 atoms, 75 k-points): 8 s on 4 vCPUs (AMD EPYC).", "Our DFT code, HSE06 single point (8 atoms, 75 k-points): 28 s on 16 vCPUs (AMD EPYC).", "Our DFT code, r²SCAN single point with band energies (8 atoms, 5×5×5 k-mesh, bands at 4 k-points): 10 s on 4 vCPUs (AMD EPYC).", "Our DFT code, r²SCAN DFPT Γ-point phonons, permittivity and Born charges with their ground state (8 atoms, 75 k-points, further k-points of its own for the field's response): 15 s on 16 vCPUs (AMD EPYC).", "pydefect, finite-size charge corrections, 18 runs: 2 to 4 s each on 4 vCPUs, summing to 46 s.", "Its runs, timed or not, include those on the perfect crystal, and the semilocal search for the defect's structures."]}}